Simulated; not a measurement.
{"series": "Responses to fields and strains: Fluorite oxides with 2 Er on cation sites and 1 anion vacancy, in a cell of 32 formula units, as a (111) film at -2% strain", "what_changes": "the host", "about": "These values are gathered from the members' own records, and the series may have further members that aren't given here. A pair of members is compared in the methods that have both. The methods disagree on it if two put it in opposite orders, each by more than any stated margin, and it's otherwise too close to tell if one is within that margin. Signs are counted likewise. A percentage is null where the mean size is within the margin. Agreement between methods doesn't show that they're right.", "quantities": [{"quantity": "the polar phase's static permittivity normal to the film", "methods_and_checks": ["DFT, for one domain at 0 K, from structures that the learned potential PET-MAD proposed. Each functional has its own relaxations. Against measurements, the static permittivity of stress-free cells in r²SCAN+rVV10 had errors of −31 to +145% (8 values) in HfO2 and its alloys and −11 to +27% (6 values) in ZrO2 and its alloys."], "members": [{"member": "Hf0.5Zr0.5O2", "r²SCAN+rVV10": 22.6, "r²SCAN": 23.3, "PBEsol": 23.9, "LDA": 22.6}, {"member": "HfO2", "r²SCAN+rVV10": 21.0, "r²SCAN": 21.7, "PBEsol": 22.3, "LDA": 21.1}, {"member": "ZrO2", "r²SCAN+rVV10": 24.8, "r²SCAN": 25.5, "PBEsol": 26.1, "LDA": 24.6}], "agreement": {"margin": 0.2, "all methods": {"on_each_member's_sign": {"agree": 3, "disagree": 0}, "on_each_pair's_order": {"agree": 3, "disagree": 0}}, "r²SCAN against r²SCAN+rVV10": {"on_each_member's_sign": {"agree": 3, "disagree": 0}, "on_each_pair's_order": {"agree": 3, "disagree": 0}, "mean_difference": 0.7, "mean_absolute_difference_as_percent_of_the_mean_size": 3.1, "mean_absolute_difference_in_changes_between_members_as_percent_of_their_mean_size": 0.0}, "PBEsol against r²SCAN+rVV10": {"on_each_member's_sign": {"agree": 3, "disagree": 0}, "on_each_pair's_order": {"agree": 3, "disagree": 0}, "mean_difference": 1.3, "mean_absolute_difference_as_percent_of_the_mean_size": 5.7, "mean_absolute_difference_in_changes_between_members_as_percent_of_their_mean_size": 0.0}, "LDA against r²SCAN+rVV10": {"on_each_member's_sign": {"agree": 3, "disagree": 0}, "on_each_pair's_order": {"agree": 3, "disagree": 0}, "mean_difference": -0.0333, "mean_absolute_difference_as_percent_of_the_mean_size": 0.4, "mean_absolute_difference_in_changes_between_members_as_percent_of_their_mean_size": 7.9}}}, {"quantity": "the polar phase's e33, in C/m²", "methods_and_checks": ["DFT, for one domain at 0 K, from structures that the learned potential PET-MAD proposed. Each functional has its own relaxations. Signs are for an axis along the polarisation, as counted from the fluorite structure. This quantity wasn't checked against measurements in HfO2 or ZrO2."], "members": [{"member": "Hf0.5Zr0.5O2", "r²SCAN+rVV10": -1.81, "r²SCAN": -1.53, "PBEsol": -1.68, "LDA": -2.01}, {"member": "HfO2", "r²SCAN+rVV10": -1.63, "r²SCAN": -1.41, "PBEsol": -1.53, "LDA": -1.77}, {"member": "ZrO2", "r²SCAN+rVV10": -2.04, "r²SCAN": -1.7, "PBEsol": -1.88, "LDA": -2.32}], "agreement": {"margin": 0.015, "all methods": {"on_each_member's_sign": {"agree": 3, "disagree": 0}, "on_each_pair's_order": {"agree": 3, "disagree": 0}}, "r²SCAN against r²SCAN+rVV10": {"on_each_member's_sign": {"agree": 3, "disagree": 0}, "on_each_pair's_order": {"agree": 3, "disagree": 0}, "mean_difference": 0.28, "mean_absolute_difference_as_percent_of_the_mean_size": 15.3, "mean_absolute_difference_in_changes_between_members_as_percent_of_their_mean_size": 29.3}, "PBEsol against r²SCAN+rVV10": {"on_each_member's_sign": {"agree": 3, "disagree": 0}, "on_each_pair's_order": {"agree": 3, "disagree": 0}, "mean_difference": 0.13, "mean_absolute_difference_as_percent_of_the_mean_size": 7.1, "mean_absolute_difference_in_changes_between_members_as_percent_of_their_mean_size": 14.6}, "LDA against r²SCAN+rVV10": {"on_each_member's_sign": {"agree": 3, "disagree": 0}, "on_each_pair's_order": {"agree": 3, "disagree": 0}, "mean_difference": -0.207, "mean_absolute_difference_as_percent_of_the_mean_size": 11.3, "mean_absolute_difference_in_changes_between_members_as_percent_of_their_mean_size": 34.1}}}, {"quantity": "the polar phase's d33 with its plane clamped, in pm/V", "methods_and_checks": ["DFT, for one domain at 0 K, from structures that the learned potential PET-MAD proposed. Each functional has its own relaxations. Signs are for an axis along the polarisation, as counted from the fluorite structure. This quantity wasn't checked against measurements in HfO2 or ZrO2."], "members": [{"member": "Hf0.5Zr0.5O2", "r²SCAN+rVV10": -3.33, "r²SCAN": -3.48, "PBEsol": -3.21, "LDA": -2.93}, {"member": "HfO2", "r²SCAN+rVV10": -2.81, "r²SCAN": -3.02, "PBEsol": -2.78, "LDA": -2.43}, {"member": "ZrO2", "r²SCAN+rVV10": -3.78, "r²SCAN": -3.89, "PBEsol": -3.57, "LDA": -3.36}], "agreement": {"margin": 0.05, "all methods": {"on_each_member's_sign": {"agree": 3, "disagree": 0}, "on_each_pair's_order": {"agree": 3, "disagree": 0}}, "r²SCAN against r²SCAN+rVV10": {"on_each_member's_sign": {"agree": 3, "disagree": 0}, "on_each_pair's_order": {"agree": 3, "disagree": 0}, "mean_difference": -0.157, "mean_absolute_difference_as_percent_of_the_mean_size": 4.7, "mean_absolute_difference_in_changes_between_members_as_percent_of_their_mean_size": 10.3}, "PBEsol against r²SCAN+rVV10": {"on_each_member's_sign": {"agree": 3, "disagree": 0}, "on_each_pair's_order": {"agree": 3, "disagree": 0}, "mean_difference": 0.12, "mean_absolute_difference_as_percent_of_the_mean_size": 3.6, "mean_absolute_difference_in_changes_between_members_as_percent_of_their_mean_size": 18.6}, "LDA against r²SCAN+rVV10": {"on_each_member's_sign": {"agree": 3, "disagree": 0}, "on_each_pair's_order": {"agree": 3, "disagree": 0}, "mean_difference": 0.4, "mean_absolute_difference_as_percent_of_the_mean_size": 12.1, "mean_absolute_difference_in_changes_between_members_as_percent_of_their_mean_size": 4.1}}}, {"quantity": "the tetragonal phase's static permittivity normal to the film, with its fourfold axis at about 55° to the film's normal", "methods_and_checks": ["DFT, for one domain at 0 K, from structures that the learned potential PET-MAD proposed. Each functional has its own relaxations. Against measurements, the static permittivity of stress-free cells in r²SCAN+rVV10 had errors of −31 to +145% (8 values) in HfO2 and its alloys and −11 to +27% (6 values) in ZrO2 and its alloys."], "members": [{"member": "Hf0.5Zr0.5O2", "note": "In r²SCAN+rVV10, r²SCAN and PBEsol the tetragonal cell has distorted with the cell's own period, and only 53 to 61% of the Hf and Zr that could have eight bonds keep them. That can halve its permittivity. The other methods are in a less distorted form.", "r²SCAN+rVV10": 37.8, "r²SCAN": 36.6, "PBEsol": 39.3, "LDA": 40.9}, {"member": "HfO2", "note": "In every method the tetragonal cell has distorted with the cell's own period, and only 38 to 76% of the Hf and Zr that could have eight bonds keep them. That can halve its permittivity.", "r²SCAN+rVV10": 27.9, "r²SCAN": 25.9, "PBEsol": 27.8, "LDA": 42.2}, {"member": "ZrO2", "note": "In r²SCAN the tetragonal cell has distorted with the cell's own period, and only 76% of the Hf and Zr that could have eight bonds keep them. That can halve its permittivity. The other methods are in a less distorted form.", "r²SCAN+rVV10": 43.3, "r²SCAN": 50.9, "PBEsol": 44.7, "LDA": 42.5}], "agreement": {"margin": 0.4, "all methods": {"on_each_member's_sign": {"agree": 3, "disagree": 0}, "on_each_pair's_order": {"agree": 1, "disagree": 1, "too_close_to_tell": 1}}, "r²SCAN against r²SCAN+rVV10": {"on_each_member's_sign": {"agree": 3, "disagree": 0}, "on_each_pair's_order": {"agree": 3, "disagree": 0}, "mean_difference": 1.47, "mean_absolute_difference_as_percent_of_the_mean_size": 9.9, "mean_absolute_difference_in_changes_between_members_as_percent_of_their_mean_size": 62.3}, "PBEsol against r²SCAN+rVV10": {"on_each_member's_sign": {"agree": 3, "disagree": 0}, "on_each_pair's_order": {"agree": 3, "disagree": 0}, "mean_difference": 0.933, "mean_absolute_difference_as_percent_of_the_mean_size": 2.8, "mean_absolute_difference_in_changes_between_members_as_percent_of_their_mean_size": 10.4}, "LDA against r²SCAN+rVV10": {"on_each_member's_sign": {"agree": 3, "disagree": 0}, "on_each_pair's_order": {"agree": 1, "disagree": 1, "too_close_to_tell": 1}, "mean_difference": 5.53, "mean_absolute_difference_as_percent_of_the_mean_size": 16.7, "mean_absolute_difference_in_changes_between_members_as_percent_of_their_mean_size": 98.1}}}]}